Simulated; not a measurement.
{"formula": "MgS", "space_group": "P6_3mc", "property": "refractive index and optical absorption", "method": {"name": "r²SCAN by independent particles, moved to HSE06's gap, without excitons, local fields, phonons or spin–orbit coupling", "program": "dft", "known_error": "In our tests on 54 crystals with direct gaps over 1.2 eV, it missed the refractive index measured below the gap by 3% on average, while Abbe numbers were about a quarter too high, and absorption near the edge was often only half the measured."}, "notes": ["The remaining notes are on the crystal's structure and ground state.", "The gap in r²SCAN is typically 20 to 30% too narrow, by our tests."], "values": {"refractive_index_at_long_wavelengths": 1.97, "electronic_permittivity": 3.87, "refractive_index_at_589_nm": 2.02, "refractive_index_at_589_nm_by_polarisation": {"across c": 2.02, "along c": 2.03}, "birefringence_at_long_wavelengths": 0.014, "birefringence_at_589_nm": 0.017, "abbe_number": 25, "onset_of_direct_absorption_at_1_per_μm_eV": 4.62, "onset_above_band_gap_eV": 0.09, "onset_of_direct_absorption_at_10_per_μm_eV": 5.61, "direct_absorption_at_589_nm_per_μm": 0, "efficiency_of_an_ideal_solar_cell_0.5_μm_thick_by_direct_absorption_percent": 0.0}, "measured": ["Measured on MgS (rock-salt, Fm-3m): electronic permittivity 5.11.", "Measured on MgS (rock salt, Fm-3m): electronic permittivity 5.1.", "Measured on MgS (B1, Fm-3m): refractive index 2.271 (at 589 nm).", "Measured on MgS (Fm-3m): refractive index 2.268 (at 589 nm, 298 K).", "Measured on MgS (Fm-3m): refractive index 2.271 (at 589 nm, 298 K).", "Measured on MgS (halite type, Fm-3m): refractive index 2.272 (at 589 nm)."], "structure": {"cell": {"a": 4.029, "c": 6.455}, "sites": [["Mg", "2b", "1/3", "2/3", 0], ["S", "2b", "1/3", "2/3", 0.3806]], "relaxed_in": "r²SCAN", "starting_structure": "a calculated one from the Open Quantum Materials Database"}, "ground_state": {"method": "r²SCAN", "program": "dft", "energy_above_hull_meV_per_atom": 23, "magnetic_order": "none"}, "notes_on_the_results": {"notes": ["Every transition is moved up by 0.39 eV, which makes the least direct gap 4.53 eV, as in HSE06. That is also its band gap.", "The transition across r²SCAN's least direct gap, at Γ, is allowed: its Kane energy 2|p|²/m is 3.93 eV, as a mean over polarisations (0.00 across c and 12 along c). Another strong transition lies only 0.12 eV higher, and isn't counted.", "Some polarisation reaches 1 per μm at 4.55 eV, and at 4.66 eV all of them do, a spread of 0.11 eV. By axis, it is first reached at 4.66 eV across c and 4.55 eV along c.", "Up to 12 eV, the mean ε₂, smoothed by 0.1 eV, has peaks of 10 at 7.0 eV, 7.3 at 8.5 eV and 8.3 at 9.1 eV.", "The onsets share the error of HSE06's gap. In our tests on crystals other than halides to which it gave 4 to 6 eV, HSE06 missed 14 measured band gaps by 0.4 eV on average, nearly always too narrow, and 28 edges of absorption by as much, either way.", "The remaining notes are on the crystal's structure and ground state.", "The crystal lies 23 meV per atom above another structure of this formula, a measured one (COD 9008672) in space group Fm-3m."]}, "run_times": {"this_property": ["HSE06 single point with band energies (4 atoms, 75 k-points, bands at 3 k-points): 9 s on 16 vCPUs (AMD EPYC).", "r²SCAN single point with independent-particle optics, 2 runs (4 atoms, 245 k-points): 5 s (1 k-point for the optics, 10 empty bands) and 19 s (18 empty bands, k·p interpolation between the k-points) on 4 vCPUs (AMD EPYC).", "Together these used 4.0 vCPU-minutes."]}}